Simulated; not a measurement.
{"formula": "CaAg4Ge2", "space_group": "Cmmm", "property": "plasma frequency and Fermi velocity", "method": {"name": "r²SCAN", "program": "The DFT code and BoltzTraP2 26.3.1", "known_error": "In our tests on 28 metals, its plasma frequencies missed the measured ones by 13% in the median and were mostly too high, most of all in the magnets Fe and FeSn, at 1.7 and 2.6 times the measured."}, "notes": ["BoltzTraP2 interpolated the bands from 1717 irreducible k-points. The sums over the Fermi surface are at 300 K, without spin–orbit coupling. The plasma frequency is Drude's, unscreened. All electrons are taken to have one mean free path λ, which isn't calculated. Correlations that make electrons heavier are left out."], "structure": {"cell": {"a": 4.306, "b": 14.741, "c": 4.307}, "sites": [["Ca", "2a", 0, 0, 0], ["Ag", "4i", 0, 0.3165, 0], ["Ag", "4j", 0, 0.1828, 0.5], ["Ge", "4j", 0, 0.4182, 0.5]], "relaxed_in": "r²SCAN", "starting_structure": "a calculated one from the Alexandria database"}, "values": {"plasma_frequency_eV": 5.86, "rms_fermi_velocity_1e5_m_per_s": 9.26, "resistivity_times_mean_free_path_1e-16_ohm_m2": 13.7, "lowest_plasma_frequency_eV": 5.09, "highest_plasma_frequency_eV": 6.94, "resistivity_times_mean_free_path_along_best_axis_1e-16_ohm_m2": 10.5, "resistivity_times_mean_free_path_along_worst_axis_1e-16_ohm_m2": 16.8}, "ground_state": {"method": "r²SCAN", "program": "dft", "energy_above_hull_meV_per_atom": 42, "magnetic_order": "none"}, "notes_on_the_results": {"notes": ["The plasma frequency is 6.94 eV along b, 5.38 along a and 5.09 along c, with a root mean square of 5.86. On their own k-mesh, these sums have 0.30 states per eV and atom at the Fermi level.", "The resistivity times λ is 10.5 × 10⁻¹⁶ Ω m² along b, 15.7 along a and 16.8 along c, with a harmonic mean of 13.7."]}, "run_times": {"this_property": ["r²SCAN single point with band energies (7 atoms, 336 k-points, bands at 116 k-points): 22 s on 4 vCPUs (AMD EPYC).", "r²SCAN single point with band energies, 7 runs (7 atoms, 336 k-points): from 8 s (bands at 320 k-points) to 17 s (bands at 858 k-points) on 16 vCPUs (AMD EPYC), summing to 85 s.", "BoltzTraP2, band interpolation and Boltzmann transport, 4 runs (7 atoms, 5 bands): from 9 s (116 irreducible k-points) to 17 s (1,717 irreducible k-points) on 4 vCPUs (AMD EPYC), summing to 48 s.", "Together these used 27 vCPU-minutes."]}}